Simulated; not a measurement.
{"formula": "C11H13BrO3", "space_group": "C2", "property": "relaxed structure and formation energy", "method": {"name": "r²SCAN+rVV10", "program": "dft", "known_error": "On molecular and organic crystals with hydrogen in our tests, none with a Hubbard U, it put 14 formation energies 0.1 eV per atom below their measured enthalpies, and made volumes 5% too small, on average. Its competing phases and elements may have used any of our builds. Put on one zero, their energies agreed within 0.13 meV per atom in nine of ten, but about one magnetic run in fifty ended in another state."}, "notes": ["The hull is built from a list of measured and predicted phases of these elements, in the same method. Most of those were relaxed by a learned potential and then loosely by DFT, which in a few left the potential's cell as it was.", "The formation energy leaves out zero-point energy, which matters with so much hydrogen.", "The cohesive energy is relative to free atoms, and not to free molecules.", "An organic compound can lie far above the hull and still keep, since its bonds change only over high barriers.", "The groups are judged by their atoms' distances, and leave out bonds to metals.", "A label such as C1 counts that element's sites, in the structure's order.", "The formation energy is relative to graphite, H₂ molecules, O₂ molecules and solid Br₂.", "Our list of phases has no other structure of this formula, so none was compared.", "In a crystal of molecules, the gap in r²SCAN+rVV10 was typically 35 to 45% narrower than by G₀W₀ in our tests."], "structure": {"cell": {"a": 18.807, "b": 5.627, "c": 12.16, "beta": 122.1}, "sites": [["C", "4c", 0.064, 0.0006, 0.4136], ["C", "4c", 0.0796, 0.3658, 0.17], ["C", "4c", 0.0928, 0.7435, 0.4287], ["C", "4c", 0.1032, 0.67, 0.3189], ["C", "4c", 0.1227, 0.612, 0.811], ["C", "4c", 0.1341, 0.5723, 0.7087], ["C", "4c", 0.1479, 0.8282, 0.8757], ["C", "4c", 0.1711, 0.7442, 0.6722], ["C", "4c", 0.1784, 0.7031, 0.5558], ["C", "4c", 0.1867, 0, 0.8438], ["C", "4c", 0.1983, 0.9563, 0.7417], ["H", "4c", 0.0039, 0.0266, 0.3227], ["H", "4c", 0.0381, 0.213, 0.1304], ["H", "4c", 0.0475, 0.6229, 0.4296], ["H", "4c", 0.0665, 0.4951, 0.095], ["H", "4c", 0.0565, 0.0498, 0.4936], ["H", "4c", 0.0932, 0.4789, 0.8381], ["H", "4c", 0.11, 0.1206, 0.4153], ["H", "4c", 0.1143, 0.4049, 0.6566], ["H", "4c", 0.1449, 0.3094, 0.2177], ["H", "4c", 0.2073, 0.1657, 0.8969], ["H", "4c", 0.2234, 0.8303, 0.5577], ["H", "4c", 0.2285, 0.0905, 0.716], ["H", "4c", 0.2599, 0.4373, 0.6167], ["O", "4c", 0.0644, 0.4669, 0.2645], ["O", "4c", 0.1436, 0.78, 0.2836], ["O", "4c", 0.2016, 0.4665, 0.5487], ["Br", "4c", 0.1281, 0.8903, 0.0112]], "relaxed_in": "r²SCAN+rVV10", "before_relaxation": {"source": "a measured one from the Crystallography Open Database", "space_group": "C2", "cell": {"a": 19.301, "b": 5.743, "c": 12.35, "beta": 120.28}, "sites": [["C", "4c", 0.0683, 0, 0.4211], ["C", "4c", 0.0773, 0.3892, 0.1741], ["C", "4c", 0.0975, 0.7502, 0.4372], ["C", "4c", 0.1082, 0.6764, 0.3287], ["C", "4c", 0.1217, 0.6386, 0.8109], ["C", "4c", 0.1326, 0.5964, 0.7098], ["C", "4c", 0.1471, 0.845, 0.8731], ["C", "4c", 0.1698, 0.7574, 0.6731], ["C", "4c", 0.1779, 0.7141, 0.5593], ["C", "4c", 0.1858, 0.0063, 0.8407], ["C", "4c", 0.1969, 0.962, 0.7399], ["H", "4c", 0.0172, 0.0131, 0.3455], ["H", "4c", 0.0442, 0.2533, 0.1408], ["H", "4c", 0.0572, 0.649, 0.439], ["H", "4c", 0.0618, 0.5026, 0.1088], ["H", "4c", 0.063, 0.0442, 0.4915], ["H", "4c", 0.0973, 0.5277, 0.8357], ["H", "4c", 0.1063, 0.1007, 0.416], ["H", "4c", 0.1146, 0.457, 0.666], ["H", "4c", 0.1325, 0.3472, 0.2068], ["H", "4c", 0.2044, 0.1442, 0.8859], ["H", "4c", 0.2181, 0.8204, 0.5608], ["H", "4c", 0.2228, 0.0715, 0.7172], ["H", "4c", 0.2455, 0.4549, 0.6126], ["O", "4c", 0.0675, 0.4858, 0.2732], ["O", "4c", 0.1479, 0.781, 0.2946], ["O", "4c", 0.2003, 0.4798, 0.5535], ["Br", "4c", 0.13, 0.9081, 0.0091]]}}, "values": {"formation_energy_eV_per_atom": -0.265, "energy_above_hull_meV_per_atom": 188, "cohesive_energy_eV_per_atom": 4.74, "band_gap_eV": 4.22, "gap_is_direct": true, "least_direct_gap_eV": 4.22, "density_g_per_cm3": 1.66, "volume_Å3_per_atom": 9.73, "magnetic_order": "none", "covalent_groups_of_non_metals_per_formula_unit": {"C11H13BrO3": 1}, "dimensions_of_bonding": 0, "is_polar": true, "nearest_neighbours_Å": {"H–O": 0.98, "C–H": 1.08, "C–O": 1.22, "C–C": 1.39, "C–Br": 1.91}, "neighbours": {"C1": "3 H at 1.09 Å and 1 C at 1.52 Å", "C2": "3 H at 1.09 Å and 1 O at 1.44 Å", "C3": "1 H at 1.09 Å and 3 C (1 at 1.51, 1 at 1.52 and 1 at 1.54 Å)", "C4": "2 O at 1.22 and 1.33 Å (123° apart) and 1 C at 1.51 Å", "C5, C6, C10 and C11": "1 H at 1.08 to 1.09 Å and 2 C at 1.39 Å (C–C–C 119 to 121°)", "C7": "2 C at 1.39 Å (122° apart) and 1 Br at 1.91 Å", "C8": "3 C (2 at 1.39 and 1 at 1.51 Å)", "C9": "1 H at 1.10 Å, 1 O at 1.42 Å and 2 C at 1.51 and 1.54 Å", "H1, H2, H3, H4, H5, H6, H7, H8, H9, H10, H11 and H12": "1 C at 1.08 to 1.10 Å", "H13": "1 O at 0.98 Å, facing 1 O at 1.79 Å (O–H···O 159°)", "O1": "2 C at 1.33 and 1.44 Å (117° apart)", "O2": "1 C at 1.22 Å", "O3": "1 H at 0.98 Å and 1 C at 1.42 Å", "Br": "1 C at 1.91 Å"}, "lowest_mixture_of_other_formulas": [{"formula": "(H3O)Br·2H2O", "space_group": "Cc", "share_of_atoms": 0.393, "formation_energy_eV_per_atom": -0.978, "structure_is_from": "the Materials Project"}, {"formula": "C", "share_of_atoms": 0.339}, {"formula": "CH4", "space_group": "I-43m", "share_of_atoms": 0.268, "formation_energy_eV_per_atom": -0.258, "structure_is_from": "the Materials Project"}], "energy_above_that_mixture_meV_per_atom": 188}, "measured": ["Measured at an unlisted temperature: a = 19.301 Å, b = 5.743 Å, c = 12.350 Å and β = 120.28° (Hou and Hu, Organic letters, 2016; COD 1555885). The relaxed volume is 7.8% smaller. In the measured cell, the relaxed fractional coordinates put every atom but H within 0.14 Å of its measured place, and every H within 0.31 Å. A measured place of H is often rough, above all where it was found with X-rays, which hardly see H and put it too near the atom that it is bonded to."], "notes_on_the_results": {"notes": ["DFT reaches this structure both by itself and after a learned potential has taken the relaxation's first steps. No distortion of lower symmetry was looked for, except any that an order of spins or orbitals brings, so the crystal may be unstable against one.", "Its volume ends 8% smaller than in the measured structure from which it began. The calculation leaves out thermal and zero-point expansion.", "The strongest bonds, judged by their lengths, form separate C₁₁H₁₃O₃Br groups, and the shortest contact between those is H–O at 1.79 Å. Between atoms other than H it is O–O at 2.73 Å.", "No moments survive from a start with parallel spins.", "The band gap is direct, at the zone-boundary point k = (0, 0, 0.5). Here k is in the reciprocal axes of the conventional cell."]}, "run_times": {"relaxation_and_ground_state": ["The learned potential PET-MAD, first guess at the structure, which DFT may not use (56 atoms): 24 s on 4 vCPUs (Intel Xeon).", "r²SCAN+rVV10 single point, 2 runs (56 atoms, 24 k-points, spin-polarised): 22 to 23 s each on 16 vCPUs (AMD EPYC).", "r²SCAN+rVV10 relaxation, 4 runs (56 atoms): from 16 s (16 k-points, 5 steps) to 44 s (24 k-points, 14 steps) on 16 vCPUs (AMD EPYC), summing to 2.0 min.", "r²SCAN+rVV10 single point with band energies, 2 runs (56 atoms, 24 k-points): 16 s (bands at 16 k-points) and 29 s (bands at 62 k-points) on 16 vCPUs (AMD EPYC).", "Together these used 57 vCPU-minutes."]}}